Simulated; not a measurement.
{"material": "amorphous SiO₂/largely crystalline HfO₂ with an oxide layer of 50% Lu and 50% P", "family": "dipole layers between amorphous silica and largely crystalline hafnia", "design": {"dopant": "P", "codopant": "Lu", "share": 50}, "added_cations_1e14_per_cm2": {"Lu": 3.63, "P": 3.63}, "method": "Learned potentials made this structure. NEP89 quenched the two films, and PET-MAD relaxed them, and then, with every mass set to 25 u, melted the middle of the stack at 5000 K, held it at 3200 K for 4.5 ps, cooled it to 1400 K in 9 ps and then to 100 K, and relaxed it. r²SCAN at 500 eV (PAW, Γ point, dipole correction) then relaxed it for up to 12 steps, towards 0.12 eV/Å. Atoms tagged 0 stayed where the potentials put them, and those tagged 2 moved as one body. The undoped stacks' and crystalline oxides' values were calculated beforehand in the DFT code, with the same PAW files. A threshold shift is the vacuum step of a blank, which is the same stack with a layer of HfO₂, less this stack's. In trials with P alone, no chain of bonds joined the silica to the hafnia in 3 of 16 cells. The shift of such a cell is that of two separate faces with the oxide between them, and not of a bonded gate stack.", "check_against_measurements": "This method missed its check: for six elements, differences between mean shifts were 0.32 V off, where 0.25 was allowed and predicting no change gives 0.44. That supports a large change's direction, and not its size. The other quantities are unchecked. No measured shift was compared for Lu. No measured shift was compared for P.", "limits": "There is no silicon channel, gate metal or fixed charge, and the layer was put at the interface by hand. The potentials have no explicit long-range electrostatics. PET-MAD's energies favour large dipoles more than r²SCAN's do, so it probably exaggerates differences between layers. The slab's free faces can set its gap. The melt's height is fixed by an assumed volume for each oxide, which the added thickness mostly repeats.", "note": "This is one small glass. Its step scatters from glass to glass by 0.6 to 1.2 V, depending on the layer, so only the mean of many is a prediction. A state's shares are as the DFT code divides it among the atoms, and another division would give other shares.", "zero_of_the_shifts": "The blank only adds HfO₂ to HfO₂, which should shift nothing, yet its vacuum step lies 0.26 ± 0.05 V from that of the stack with no layer, for an unknown cause. So the zero of these shifts is unsure by about that much, and those from the blank were mostly more negative than the measured ones.", "threshold_shift_of_all_cells_V": {"mean": -0.295, "standard_error": 0.094, "cells": 126, "mean_from_the_stack_with_no_layer": -0.034}, "r2SCAN": {"vacuum_step_hafnia_less_silica_eV": -1.541, "slab_gap_eV": 4.293, "highest_filled_state_shares": {"Si": 0.0, "O": 0.87, "Hf": 0.01, "P": 0.0, "Lu": 0.1}, "lowest_empty_state_shares": {"Si": 0.01, "O": 0.41, "Hf": 0.57, "P": 0.0, "Lu": 0.0}, "threshold_shift_V": -0.075, "largest_force_left_eV_per_angstrom": 0.089, "dopants": {"Lu": {"effective_coordination_number": 4.81, "oxygen_bond_angstrom": 2.163, "share_of_its_oxygens_on_Si": 0.12, "share_of_its_oxygens_on_Hf": 0.38}, "P": {"effective_coordination_number": 3.9, "oxygen_bond_angstrom": 1.535, "share_of_its_oxygens_on_Si": 0.12, "share_of_its_oxygens_on_Hf": 0.44}}, "Si_O_Si_bridges": 46, "oxygens_on_one_Si": 4, "O_O_bonds": 0}, "structure_from_the_learned_potentials": {"cell_angstrom": [10.5, 10.5, 30.0], "elements": "Si O Si O O O O O O Si O O O O Si Si O Si O Si O O O O Si O Si Si O O Si O O Si Si Si O O O Si O Si O O O Si Si Si Si O O O O O O O O O O O Si Si O O Si O O Si O O O O Hf O O O O O O O O O O O Hf Hf Hf O Hf O O O O O Hf Hf O O Hf O Hf O O O Hf O O O O Hf Hf O O Hf O O O O Hf Hf O O Hf Hf O O Hf O O Hf O O O Hf Hf O O O Hf O Hf O Hf O P O O O O P Lu O P O O O O O O Lu O O O P Lu Lu O O", "tags": "111010101100101011100001100001100000100110101101111001101110001000011100111121222112111212221112212122221211222122212111211211122111122112212222111111111111111111111111", "positions_angstrom": [[4.987, 9.728, 11.857], [1.634, 2.602, 10.59], [1.207, 8.963, 10.672], [9.895, 1.526, 6.346], [5.09, 5.28, 13.468], [2.95, 8.216, 5.624], [4.178, 9.166, 13.102], [3.954, 6.67, 9.049], [8.449, 2.286, 12.361], [9.581, 1.419, 13.112], [7.539, 0.433, 5.578], [5.524, 9.154, 5.549], [1.261, 7.676, 11.799], [8.316, 4.594, 7.99], [7.995, 9.802, 11.625], [4.426, 3.384, 8.872], [1.322, 4.817, 12.103], [7.208, 4.661, 9.208], [3.106, 2.874, 12.677], [0.412, 2.685, 6.889], [1.203, 8.597, 7.535], [1.874, 0.763, 8.514], [1.94, 2.366, 6.473], [7.402, 6.161, 9.867], [8.163, 6.702, 11.209], [10.326, 4.081, 6.324], [7.068, 9.426, 6.019], [8.041, 10.284, 8.619], [0.317, 2.795, 8.518], [5.059, 8.798, 10.472], [1.584, 3.184, 12.096], [9.375, 7.399, 7.57], [2.1, 6.208, 7.118], [9.219, 7.242, 5.952], [4.06, 9.236, 6.279], [2.875, 1.327, 7.324], [0.48, 2.259, 12.839], [3.12, 4.274, 8.544], [8.546, 5.795, 5.627], [7.217, 3.246, 12.131], [6.549, 9.951, 12.316], [1.636, 7.568, 6.346], [8.366, 8.28, 11.274], [5.764, 4.244, 8.519], [7.335, 3.753, 10.584], [4.378, 2.261, 11.805], [8.265, 1.59, 6.455], [4.017, 8.308, 9.319], [0.794, 6.151, 11.229], [4.438, 3.068, 10.426], [7.76, 10.464, 10.162], [0.289, 7.352, 5.419], [3.415, 0.221, 6.28], [9.644, 6.009, 11.318], [2.619, 8.873, 9.915], [9.588, 9.929, 8.283], [7.421, 4.357, 13.342], [4.299, 0.684, 11.489], [9.245, 10.447, 12.436], [7.849, 1.303, 8.033], [10.303, 8.498, 8.333], [2.657, 5.803, 8.593], [1.475, 5.943, 9.742], [7.112, 9.356, 7.651], [8.732, 4.411, 6.446], [4.313, 8.902, 7.83], [8.168, 8.371, 5.418], [0.991, 1.539, 9.584], [0.771, 0.11, 10.588], [0.025, 8.193, 9.857], [4.19, 2.051, 7.969], [7.878, 3.098, 5.953], [9.199, 7.397, 17.047], [5.754, 6.115, 18.887], [2.663, 5.936, 18.881], [6.001, 0.751, 18.853], [0.775, 4.238, 24.581], [9.526, 3.912, 19.088], [4.277, 4.238, 24.581], [0.776, 9.487, 24.582], [9.528, 1.829, 22.572], [6.114, 3.532, 18.867], [2.729, 0.707, 18.561], [7.777, 9.486, 24.581], [7.802, 10.225, 18.938], [4.257, 4.6, 18.927], [5.939, 7.192, 20.556], [4.278, 9.486, 24.581], [4.545, 9.784, 19.164], [6.028, 9.804, 22.762], [6.025, 1.831, 22.572], [9.528, 9.803, 22.761], [6.533, 8.897, 19.727], [4.662, 8.805, 17.501], [0.955, 4.703, 19.28], [2.526, 8.336, 24.152], [4.274, 7.046, 24.519], [4.504, 4.904, 16.906], [9.528, 3.087, 24.154], [7.739, 3.202, 20.742], [4.277, 5.671, 23.051], [7.779, 4.237, 24.582], [7.779, 7.045, 24.522], [4.278, 1.797, 24.528], [2.602, 7.118, 20.48], [2.527, 4.556, 22.763], [2.498, 3.431, 18.869], [7.322, 8.563, 17.225], [9.528, 4.551, 22.759], [6.027, 3.086, 24.155], [9.528, 8.336, 24.153], [7.877, 0.642, 20.785], [0.777, 7.045, 24.526], [4.278, 0.424, 23.056], [2.521, 7.082, 22.568], [4.283, 5.85, 20.924], [0.778, 1.796, 24.527], [9.886, 3.904, 16.188], [7.658, 4.769, 19.247], [0.57, 9.961, 19.129], [2.529, 1.834, 22.574], [1.925, 8.656, 19.437], [9.508, 2.259, 20.506], [2.527, 3.088, 24.156], [0.826, 0.589, 20.8], [8.023, 0.36, 16.858], [2.593, 2.05, 20.431], [6.028, 4.554, 22.764], [6.028, 7.08, 22.57], [6.011, 2.106, 20.427], [7.597, 5.966, 20.83], [0.843, 3.153, 20.715], [4.286, 3.179, 20.568], [7.778, 0.421, 23.054], [0.777, 5.673, 23.052], [3.205, 0.343, 16.065], [4.22, 0.67, 20.847], [7.777, 1.795, 24.524], [0.779, 0.424, 23.055], [0.921, 5.927, 20.839], [7.779, 5.671, 23.052], [9.53, 7.079, 22.57], [6.027, 8.336, 24.152], [2.528, 9.808, 22.764], [6.558, 5.641, 13.63], [9.487, 8.806, 18.682], [6.475, 9.71, 15.152], [9.553, 1.079, 18.812], [1.546, 2.151, 16.736], [7.672, 9.576, 16.042], [5.708, 6.846, 16.861], [0.926, 10.349, 17.131], [0.169, 5.199, 16.081], [7.987, 6.041, 17.666], [7.093, 6.551, 12.473], [1.541, 5.015, 15.472], [9.483, 1.258, 14.681], [6.839, 6.244, 14.985], [9.884, 6.347, 15.418], [4.352, 9.252, 15.165], [4.095, 7.215, 15.44], [8.935, 8.882, 15.527], [4.237, 8.386, 20.565], [2.173, 0.816, 17.039], [9.876, 1.822, 16.566], [3.598, 5.288, 15.07], [5.802, 2.562, 12.507], [0.268, 5.85, 17.559]]}, "structure_after_r2SCAN": {"cell_angstrom": [10.5, 10.5, 30.0], "elements": "Si O Si O O O O O O Si O O O O Si Si O Si O Si O O O O Si O Si Si O O Si O O Si Si Si O O O Si O Si O O O Si Si Si Si O O O O O O O O O O O Si Si O O Si O O Si O O O O Hf O O O O O O O O O O O Hf Hf Hf O Hf O O O O O Hf Hf O O Hf O Hf O O O Hf O O O O Hf Hf O O Hf O O O O Hf Hf O O Hf Hf O O Hf O O Hf O O O Hf Hf O O O Hf O Hf O Hf O P O O O O P Lu O P O O O O O O Lu O O O P Lu Lu O O", "tags": "111010101100101011100001100001100000100110101101111001101110001000011100111121222112111212221112212122221211222122212111211211122111122112212222111111111111111111111111", "positions_angstrom": [[5.023, 9.66, 11.802], [1.654, 2.575, 10.61], [1.229, 8.95, 10.672], [9.895, 1.526, 6.346], [5.3, 5.071, 13.231], [2.95, 8.216, 5.624], [4.176, 8.952, 12.938], [3.954, 6.67, 9.049], [8.545, 2.099, 12.184], [9.63, 1.26, 13.043], [7.539, 0.433, 5.578], [5.524, 9.154, 5.549], [1.283, 7.657, 11.796], [8.316, 4.594, 7.99], [8.008, 9.734, 11.571], [4.426, 3.384, 8.872], [1.36, 4.772, 12.117], [7.217, 4.598, 9.192], [3.17, 2.874, 12.698], [0.412, 2.685, 6.889], [1.203, 8.597, 7.535], [1.874, 0.763, 8.514], [1.94, 2.366, 6.473], [7.395, 6.061, 9.9], [8.222, 6.652, 11.165], [10.326, 4.081, 6.324], [7.068, 9.426, 6.019], [8.041, 10.284, 8.619], [0.317, 2.795, 8.518], [5.128, 8.805, 10.388], [1.602, 3.131, 12.12], [9.375, 7.399, 7.57], [2.1, 6.208, 7.118], [9.219, 7.242, 5.952], [4.06, 9.236, 6.279], [2.875, 1.327, 7.324], [0.534, 2.151, 12.862], [3.12, 4.274, 8.544], [8.546, 5.795, 5.627], [7.319, 3.078, 12.01], [6.573, 9.896, 12.29], [1.636, 7.568, 6.346], [8.318, 8.231, 11.109], [5.764, 4.244, 8.519], [7.382, 3.593, 10.478], [4.429, 2.205, 11.789], [8.265, 1.59, 6.455], [4.032, 8.3, 9.306], [0.839, 6.125, 11.237], [4.44, 3.028, 10.423], [7.762, 10.487, 10.158], [0.289, 7.352, 5.419], [3.415, 0.221, 6.28], [9.7, 5.977, 11.279], [2.649, 8.865, 9.932], [9.588, 9.929, 8.283], [7.632, 4.208, 13.174], [4.294, 0.625, 11.525], [9.313, 10.276, 12.37], [7.849, 1.303, 8.033], [10.303, 8.498, 8.333], [2.657, 5.803, 8.593], [1.498, 5.922, 9.752], [7.112, 9.356, 7.651], [8.732, 4.411, 6.446], [4.313, 8.902, 7.83], [8.168, 8.371, 5.418], [0.994, 1.534, 9.584], [0.795, 0.098, 10.586], [0.057, 8.186, 9.847], [4.19, 2.051, 7.969], [7.878, 3.098, 5.953], [9.172, 6.874, 16.726], [5.798, 5.448, 18.59], [2.729, 5.268, 18.564], [6.058, 0.108, 18.611], [0.827, 3.539, 24.288], [9.564, 3.143, 18.611], [4.328, 3.539, 24.288], [0.828, 8.788, 24.288], [9.58, 1.13, 22.278], [6.196, 2.877, 18.54], [2.653, 0.054, 18.342], [7.828, 8.787, 24.287], [7.85, 9.554, 18.666], [4.318, 3.917, 18.557], [5.982, 6.495, 20.271], [4.33, 8.787, 24.288], [4.625, 9.142, 18.971], [6.079, 9.105, 22.468], [6.077, 1.132, 22.279], [9.58, 9.104, 22.467], [6.564, 8.229, 19.471], [4.61, 8.256, 17.251], [1.009, 4.044, 18.912], [2.578, 7.637, 23.859], [4.325, 6.347, 24.226], [4.563, 4.313, 16.561], [9.579, 2.388, 23.861], [7.824, 2.549, 20.43], [4.329, 4.972, 22.758], [7.831, 3.538, 24.289], [7.831, 6.346, 24.228], [4.33, 1.098, 24.235], [2.65, 6.397, 20.2], [2.578, 3.857, 22.47], [2.555, 2.768, 18.543], [7.306, 8.033, 16.975], [9.579, 3.852, 22.466], [6.079, 2.387, 23.862], [9.579, 7.637, 23.859], [7.927, -0.034, 20.523], [0.829, 6.346, 24.232], [4.33, -0.275, 22.762], [2.573, 6.383, 22.274], [4.348, 5.151, 20.638], [0.829, 1.097, 24.234], [9.915, 3.523, 15.798], [7.725, 4.125, 18.921], [0.631, 9.293, 18.846], [2.58, 1.135, 22.28], [1.864, 7.949, 19.317], [9.575, 1.564, 20.228], [2.579, 2.389, 23.863], [0.848, -0.057, 20.531], [7.971, -0.166, 16.636], [2.625, 1.399, 20.134], [6.08, 3.855, 22.47], [6.08, 6.38, 22.276], [6.087, 1.471, 20.142], [7.644, 5.272, 20.535], [0.876, 2.507, 20.37], [4.345, 2.501, 20.229], [7.83, -0.278, 22.761], [0.828, 4.974, 22.758], [3.199, -0.02, 15.828], [4.248, 0.0, 20.574], [7.829, 1.096, 24.23], [0.83, -0.275, 22.762], [0.973, 5.193, 20.522], [7.831, 4.972, 22.759], [9.582, 6.38, 22.276], [6.079, 7.638, 23.858], [2.58, 9.109, 22.471], [6.734, 5.446, 13.51], [9.516, 8.167, 18.377], [6.378, 9.221, 14.967], [9.59, 0.38, 18.554], [1.276, 1.424, 16.642], [7.616, 9.073, 15.79], [5.653, 6.344, 16.634], [1.088, 9.469, 16.842], [0.263, 4.769, 15.781], [8.074, 5.473, 17.438], [7.27, 6.498, 12.506], [1.641, 4.516, 15.221], [9.387, 1.049, 14.584], [6.976, 5.93, 14.923], [10.052, 5.96, 15.113], [4.255, 8.761, 14.994], [4.102, 6.675, 15.164], [8.86, 8.41, 15.221], [4.276, 7.677, 20.272], [2.085, 0.159, 16.809], [9.64, 1.556, 16.521], [3.682, 4.731, 14.695], [5.889, 2.45, 12.451], [0.329, 5.338, 17.283]]}, "run_times": ["melt and quench of 2 cells with the learned potential PET-MAD, 64 runs (168 atoms): 2,691 to 5,800 s each on 4 vCPUs (AMD EPYC, Intel Xeon).", "r²SCAN relaxation, 128 runs (168 atoms): 142 to 1,393 s each on 16 vCPUs (AMD EPYC, Intel Xeon).", "HSE06 single point, 4 runs (168 atoms): 432 to 876 s each on 16 vCPUs (AMD EPYC, Intel Xeon)."]}